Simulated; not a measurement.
{"formula": "Au2Bi", "space_group": "Fd-3m", "property": "electron–phonon coupling and superconductivity", "method": {"name": "Harmonic phonons and their coupling to the electrons by linear response in r²SCAN, without spin–orbit coupling, and then the isotropic Eliashberg equations, with an assumed μ* of 0.13, the conventional value (arXiv:cond-mat/9604124), which we take at the phonons' root mean square energy", "program": "dft", "known_error": "In our tests on 39 superconductors it gave 0.3 to 5.5 times the measured transition temperature, and typically 1.3 times, on 20 its λ was typically 1.5 times the value inferred from experiment, and a few metals that hardly superconduct, or don't, got transitions of up to 12 K."}, "notes": ["The mesh of phonons stands for a supercell 11 Å wide. The electrons' smearing of 0.4 eV, with which the phonons were calculated, can hide a weak charge-density wave. For the sums over the Fermi surface, the phonons and their coupling were interpolated onto a much denser mesh.", "Spin–orbit coupling is left out, which may matter with Au and Bi.", "Our own script gets the gap at 0 K, which is Δ and not 2Δ, from the isotropic transition by Mitrović's fit, the coherence length from that gap, and the penetration depth from λ and the plasma energy, as means over directions for a crystal without defects."], "values": {"electron_phonon_coupling_lambda": 1.08, "lambda_by_the_element_that_moves": {"Au": 0.47, "Bi": 0.62}, "three_lowest_branches_share_of_lambda_percent": 47, "most_strongly_coupled_share_of_the_zone_that_gives_half_of_lambda_percent": 39, "superconducting_temperature_K": 2.8, "superconducting_temperature_at_other_mu_star_K": {"0.10": 3.4, "0.16": 2.4}, "superconducting_temperature_anisotropic_K": 3.0, "superconducting_temperature_by_mcmillans_formula_K": 2.9, "superconducting_temperature_by_allen_and_dynes_formula_K": 3.1, "superconducting_gap_meV": 0.48, "gap_spread_percent": 53, "london_penetration_depth_nm": 64, "coherence_length_nm": 180, "sommerfeld_coefficient_with_phonon_enhancement_mJ_per_K2_per_mol_of_formula_units": 3.2, "states_of_both_spins_at_fermi_level_per_eV_per_atom": 0.21, "plasma_energy_eV": 4.4, "root_mean_square_fermi_speed_1e6_m_per_s": 0.87, "coupling_weighted_logarithmic_mean_phonon_energy_meV": 3.7, "coupling_weighted_root_mean_square_phonon_energy_meV": 4.8, "lambda_times_mean_square_phonon_energy_meV2": 25, "phonon_energy_below_which_half_of_lambda_lies_meV": 3.4, "highest_phonon_energy_meV": 22}, "measured": ["The measured superconducting critical temperature is about 1.7 K, by resistivity and heat capacity, on a single crystal (Chen et al., arXiv:1512.02200, 2015).", "The measured Sommerfeld coefficient is 2.3 mJ/K² per mole of formula units, by low-temperature heat capacity, on a single crystal (Chen et al., arXiv:1512.02200, 2015).", "A measured coefficient includes the enhancement of the electrons' mass by phonons and by spin fluctuations.", "Measured: Sommerfeld coefficient 0.767 mJ/(K² mol of atoms) (by low-temperature heat capacity, on a single crystal).", "Measured: superconducting temperature 1.84 K (C15)."], "structure": {"origin_choice": 2, "cell": {"a": 8.026}, "sites": [["Au", "16c", 0, 0, 0], ["Bi", "8b", 0.375, 0.375, 0.375]], "relaxed_in": "r²SCAN", "starting_structure": "a measured one from the Crystallography Open Database"}, "ground_state": {"method": "r²SCAN", "program": "dft", "energy_above_hull_meV_per_atom": 27, "magnetic_order": "none"}, "notes_on_the_results": {"notes": ["Phonons under 3.4 meV give half of λ. Phonons this soft may be real, or too soft. In our test, r²SCAN gave Cd such phonons, and over twice its measured λ.", "The anisotropic transition temperature is from equations that let the gap vary over the Fermi surface, and follow the density of states away from the Fermi level. At a quarter of that temperature, the middle 90% of the states at the Fermi level have gaps of 0.36 to 0.62 meV, a spread of 53% of their mean.", "With an eighth of the points on the mesh for the Fermi surface, λ comes out within 1%, and the transition within 0.1 K. The full mesh's density of states is within 3% of the converged one. The phonons' own mesh wasn't refined."]}, "run_times": {"this_property": ["r²SCAN single point (6 atoms, 4×4×4 k-mesh): 6 s on 4 vCPUs (AMD EPYC).", "r²SCAN relaxation, 2 runs (6 atoms, 2 steps): 9 s (7×7×7 k-mesh) and 9 s (9×9×9 k-mesh) on 4 vCPUs (AMD EPYC).", "r²SCAN DFPT electron–phonon coupling with its ground state, Boltzmann resistivity and Eliashberg equations (6 atoms, 6×6×6 k-mesh, 2×2×2 q-mesh, 16×16×16 fine k- and q-mesh): 7.3 min on 16 vCPUs (AMD EPYC).", "Together these used 2.0 vCPU-hours."]}}